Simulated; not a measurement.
{"series": "Binding of C₇H₅O₂⁻, to give M(III) with 1 × benzoate, at a net charge of +2", "what_changes": "the element M", "about": "These values are gathered from the members' own records, and the series may have further members that aren't given here. A pair of members is compared in the methods that have both. The methods disagree on it if two put it in opposite orders, each by more than any stated margin, and it's otherwise too close to tell if one is within that margin. Signs are counted likewise. A percentage is null where the mean size is within the margin. Agreement between methods doesn't show that they're right.", "quantities": [{"quantity": "log₁₀ K of binding, with 12 outer waters", "methods_and_checks": ["Single points in def2-TZVPD and SMD water, with any CCSD(T) in a local approximation (DLPNO) and near its basis limit, on B3LYP-D4's structures and vibrations of the lowest forms that a learned potential proposed, at 25 °C. Any CCSD(T) has ωB97M-V's outer waters. All methods share their arrangements, which scatter by about 6 kJ/mol a solute, so small differences between members may be chance. Against 553 binding constants that were measured, or follow from measured constants, ωB97M-V's values with 12 outer waters were 2.5 powers of ten off on average (50% of their mean size), with a mean error of +1.8. The other methods' average misses were: PBE0-D3(BJ) 3.3, r²SCAN-D4 2.9, CCSD(T) 2.5 (on 131). Between like-charged cases that differ only in the ion or the ligand, the 2741 changes were off by 67% of their measured mean size, and 92% of the 1754 of a power of ten or more had the right sign. Within one oxidation state, the 2708 changes were off by 67% of their measured mean size, and 92% of the 1736 of a power of ten or more had the right sign. The check of ωB97M-V, whose marks were 2 powers of ten, 50% and 85%, was missed."], "members": [{"member": "Al", "note": "[Al(H₂O)₆]³⁺ + C₇H₅O₂⁻ ⇌ [Al(C₇H₅O₂)(H₂O)₅]²⁺ + H₂O.", "ωB97M-V": 3.7, "PBE0-D3(BJ)": 3.9, "r²SCAN-D4": 3.2, "CCSD(T)": 3.3}, {"member": "Fe", "note": "[Fe(H₂O)₆]³⁺ + C₇H₅O₂⁻ ⇌ [Fe(C₇H₅O₂)(H₂O)₅]²⁺ + H₂O.", "ωB97M-V": 6.8, "PBE0-D3(BJ)": 7.3, "r²SCAN-D4": 7.4}, {"member": "Ga", "note": "[Ga(H₂O)₆]³⁺ + C₇H₅O₂⁻ ⇌ [Ga(C₇H₅O₂)(H₂O)₅]²⁺ + H₂O.", "ωB97M-V": 7.4, "PBE0-D3(BJ)": 7.4, "r²SCAN-D4": 7.0}, {"member": "Ru", "note": "[Ru(H₂O)₆]³⁺ + C₇H₅O₂⁻ ⇌ [Ru(C₇H₅O₂)(H₂O)₅]²⁺ + H₂O.", "ωB97M-V": 6.9, "PBE0-D3(BJ)": 6.7, "r²SCAN-D4": 7.2}, {"member": "In", "note": "[In(H₂O)₆]³⁺ + C₇H₅O₂⁻ ⇌ [In(C₇H₅O₂)(H₂O)₅]²⁺ + H₂O.", "ωB97M-V": 5.3, "PBE0-D3(BJ)": 4.2, "r²SCAN-D4": 5.3}, {"member": "Ce", "note": "[Ce(H₂O)₈]³⁺ + C₇H₅O₂⁻ ⇌ [Ce(C₇H₅O₂)(H₂O)₇]²⁺ + H₂O.", "ωB97M-V": 5.8, "PBE0-D3(BJ)": 3.9, "r²SCAN-D4": 5.2}], "agreement": {"margin": 0.5, "all methods": {"on_each_member's_sign": {"agree": 6, "disagree": 0}, "on_each_pair's_order": {"agree": 9, "disagree": 0, "too_close_to_tell": 6}}, "PBE0-D3(BJ) against ωB97M-V": {"on_each_member's_sign": {"agree": 6, "disagree": 0}, "on_each_pair's_order": {"agree": 9, "disagree": 0, "too_close_to_tell": 6}, "mean_difference": -0.417, "mean_absolute_difference_as_percent_of_the_mean_size": 10.9, "mean_absolute_difference_in_changes_between_members_as_percent_of_their_mean_size": 66.3}, "r²SCAN-D4 against ωB97M-V": {"on_each_member's_sign": {"agree": 6, "disagree": 0}, "on_each_pair's_order": {"agree": 11, "disagree": 0, "too_close_to_tell": 4}, "mean_difference": -0.1, "mean_absolute_difference_as_percent_of_the_mean_size": 6.7, "mean_absolute_difference_in_changes_between_members_as_percent_of_their_mean_size": 36.2}}}, {"quantity": "log₁₀ K of binding, with no outer waters", "methods_and_checks": ["Single points in def2-TZVPD and SMD water, with any CCSD(T) in a local approximation (DLPNO) and near its basis limit, on B3LYP-D4's structures and vibrations of the lowest forms that a learned potential proposed, at 25 °C. Each species' form was chosen by ωB97M-V, allowing for outer waters, and so needn't be its lowest without them, or in another method. Against 553 binding constants that were measured, or follow from measured constants, ωB97M-V's values with no outer waters were 9.3 powers of ten off on average (185% of their mean size), with a mean error of +9.3. The other methods' average misses were: PBE0-D3(BJ) 10.0, r²SCAN-D4 10.1, LC-ωPBE-D3(BJ) 10.4, CCSD(T) 9.1 (on 188). Between like-charged cases that differ only in the ion or the ligand, the 2741 changes were off by 121% of their measured mean size, and 93% of the 1754 of a power of ten or more had the right sign. Within one oxidation state, the 2708 changes were off by 120% of their measured mean size, and 93% of the 1736 of a power of ten or more had the right sign. The check of ωB97M-V, whose marks were 2 powers of ten, 50% and 85%, was missed."], "members": [{"member": "Al", "note": "[Al(H₂O)₆]³⁺ + C₇H₅O₂⁻ ⇌ [Al(C₇H₅O₂)(H₂O)₅]²⁺ + H₂O.", "ωB97M-V": 12.9, "PBE0-D3(BJ)": 13.7, "r²SCAN-D4": 13.7, "LC-ωPBE-D3(BJ)": 13.1, "CCSD(T)": 12.5}, {"member": "Fe", "note": "[Fe(H₂O)₆]³⁺ + C₇H₅O₂⁻ ⇌ [Fe(C₇H₅O₂)(H₂O)₅]²⁺ + H₂O.", "ωB97M-V": 14.4, "PBE0-D3(BJ)": 15.6, "r²SCAN-D4": 16.8, "LC-ωPBE-D3(BJ)": 14.7}, {"member": "Ga", "note": "[Ga(H₂O)₆]³⁺ + C₇H₅O₂⁻ ⇌ [Ga(C₇H₅O₂)(H₂O)₅]²⁺ + H₂O.", "ωB97M-V": 13.5, "PBE0-D3(BJ)": 14.3, "r²SCAN-D4": 14.6, "LC-ωPBE-D3(BJ)": 13.6}, {"member": "Ru", "note": "[Ru(H₂O)₆]³⁺ + C₇H₅O₂⁻ ⇌ [Ru(C₇H₅O₂)(H₂O)₅]²⁺ + H₂O.", "ωB97M-V": 15.7, "PBE0-D3(BJ)": 16.9, "r²SCAN-D4": 17.8, "LC-ωPBE-D3(BJ)": 15.6}, {"member": "In", "note": "[In(H₂O)₆]³⁺ + C₇H₅O₂⁻ ⇌ [In(C₇H₅O₂)(H₂O)₅]²⁺ + H₂O.", "ωB97M-V": 12.0, "PBE0-D3(BJ)": 12.8, "r²SCAN-D4": 13.1, "LC-ωPBE-D3(BJ)": 12.0}, {"member": "Ce", "note": "[Ce(H₂O)₈]³⁺ + C₇H₅O₂⁻ ⇌ [Ce(C₇H₅O₂)(H₂O)₇]²⁺ + H₂O.", "ωB97M-V": 6.8, "PBE0-D3(BJ)": 6.0, "r²SCAN-D4": 7.7, "LC-ωPBE-D3(BJ)": 5.9}], "agreement": {"margin": 0.5, "all methods": {"on_each_member's_sign": {"agree": 6, "disagree": 0}, "on_each_pair's_order": {"agree": 14, "disagree": 0, "too_close_to_tell": 1}}, "PBE0-D3(BJ) against ωB97M-V": {"on_each_member's_sign": {"agree": 6, "disagree": 0}, "on_each_pair's_order": {"agree": 15, "disagree": 0}, "mean_difference": 0.667, "mean_absolute_difference_as_percent_of_the_mean_size": 7.4, "mean_absolute_difference_in_changes_between_members_as_percent_of_their_mean_size": 21.4}, "r²SCAN-D4 against ωB97M-V": {"on_each_member's_sign": {"agree": 6, "disagree": 0}, "on_each_pair's_order": {"agree": 15, "disagree": 0}, "mean_difference": 1.4, "mean_absolute_difference_as_percent_of_the_mean_size": 11.2, "mean_absolute_difference_in_changes_between_members_as_percent_of_their_mean_size": 22.2}, "LC-ωPBE-D3(BJ) against ωB97M-V": {"on_each_member's_sign": {"agree": 6, "disagree": 0}, "on_each_pair's_order": {"agree": 14, "disagree": 0, "too_close_to_tell": 1}, "mean_difference": -0.0667, "mean_absolute_difference_as_percent_of_the_mean_size": 2.1, "mean_absolute_difference_in_changes_between_members_as_percent_of_their_mean_size": 13.4}}}, {"quantity": "the product's shortest bond from the centre to that ligand, in Å", "methods_and_checks": ["B3LYP-D4 in C-PCM water, with no outer waters. Each species' form was chosen by ωB97M-V, allowing for outer waters, and so needn't be its lowest without them, or in another method."], "members": [{"member": "Al", "note": "In [Al(C₇H₅O₂)(H₂O)₅]²⁺.", "B3LYP-D4": 1.838}, {"member": "Fe", "note": "In [Fe(C₇H₅O₂)(H₂O)₅]²⁺.", "B3LYP-D4": 1.893}, {"member": "Ga", "note": "In [Ga(C₇H₅O₂)(H₂O)₅]²⁺.", "B3LYP-D4": 1.923}, {"member": "Ru", "note": "In [Ru(C₇H₅O₂)(H₂O)₅]²⁺.", "B3LYP-D4": 1.977}, {"member": "In", "note": "In [In(C₇H₅O₂)(H₂O)₅]²⁺.", "B3LYP-D4": 2.117}, {"member": "Ce", "note": "In [Ce(C₇H₅O₂)(H₂O)₇]²⁺.", "B3LYP-D4": 2.534}]}]}